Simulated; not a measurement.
{"formula": "Pd3Ag2Ga", "space_group": "Cmmm", "property": "orbital make-up of the electronic states", "method": {"name": "r²SCAN, with Löwdin's projections of the states", "program": "our DFT code", "known_error": "In our tests on 61 crystals, our DFT code and VASP agreed within 0.05 eV on a centre and 1 point on a share nine times in ten, but another choice of orbitals often changes a share by 10 to 60% of itself, and typically moves a centre by 0.1 eV, or by 0.3 for an early metal's d and 0.7 for a metal's p."}, "notes": ["Our DFT code projects the states on free atoms' orbitals, made orthogonal by Löwdin's method, and our own script averages over energy, so counts and shares are approximate.", "A shell's centre is the mean energy of the middle 80% of its filled states, over all its element's atoms, and its marks are the means around their 10% and 90% points. Its count includes its share of the bonds, so a formally empty shell has one too.", "Energies are from the Fermi level, and states are counted down to −12 eV, or −17 for Ga 4s and Ga 4p. A shell may have gaps between its marks, so its centre is a mean and needn't be a level. Weight in a distant band can pull a mark far out, and the centre too.", "Densities of states are of both spins, and are converged to about 5%, except beside narrow peaks and in dips. Those at the Fermi level are averaged over about 0.1 eV, so beside a steep edge they take in its tail.", "The rest of the states lies in shells that aren't named, such as most elements' outer s, or in no orbital, as between the atoms. Most metals' empty p shells aren't projected on, so their neighbours' counts and shares take in part of that weight."], "structure": {"cell": {"a": 4.213, "b": 12.634, "c": 6.989}, "sites": [["Pd", "4k", 0, 0, 0.2617], ["Pd", "8n", 0, 0.3257, 0.278], ["Ag", "2b", 0.5, 0, 0], ["Ag", "2c", 0.5, 0, 0.5], ["Ag", "4i", 0, 0.1666, 0], ["Ga", "4j", 0, 0.1582, 0.5]], "relaxed_in": "r²SCAN", "starting_structure": "a calculated one from the Alexandria database"}, "values": {"filled_shells": {"Pd 4d": {"electrons_per_atom": 9.4, "centre_eV": -2.79, "lower_mark_eV": -5.1, "upper_mark_eV": -1.4}, "Ag 4d": {"electrons_per_atom": 9.8, "centre_eV": -4.48, "lower_mark_eV": -5.7, "upper_mark_eV": -2.4}, "Ga 4s": {"electrons_per_atom": 1.2, "centre_eV": -7.13, "lower_mark_eV": -9.1, "upper_mark_eV": -1.8}, "Ga 4p": {"electrons_per_atom": 2.1, "centre_eV": -4.06, "lower_mark_eV": -6.7, "upper_mark_eV": -0.8}}, "states_at_the_fermi_level_per_eV_per_atom": 0.26, "mean_states_per_eV_per_atom_in_ranges_from_the_fermi_level": {"−1.5 to 0 eV": 0.6, "−0.3 to 0 eV": 0.23, "0 to 0.3 eV": 0.26, "0 to 1.5 eV": 0.29}, "shares_at_the_fermi_level_percent": {"Pd 4d": 35, "Ga 4p": 24, "Ag 4d": 7, "Ga 4s": 4, "the rest": 30}, "states_at_the_fermi_level_per_eV_per_atom_of_its_element": {"Pd 4d": 0.18, "Ag 4d": 0.055, "Ga 4s": 0.056, "Ga 4p": 0.37}}, "ground_state": {"method": "r²SCAN", "program": "our DFT code", "energy_above_hull_meV_per_atom": 25, "magnetic_order": "none"}, "notes_on_the_results": {"notes": ["Within 1.5 eV of the Fermi level the density of states, per eV and atom and averaged over about 0.1 eV, is highest (1.83) at the lower end of that range. Within 1.5 eV of the Fermi level it is lowest (0.23) at −0.15 eV."]}, "run_times": {"this_property": ["Our DFT code, r²SCAN single point with density of states (12 atoms, 405 k-points, 2,890-point k-mesh for the density of states): 73 s on 16 vCPUs (AMD EPYC)."]}}